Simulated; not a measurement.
{"what": "The passage of one Fe atom through monolayer 1H-WSe₂ with two neighbouring empty Se columns.", "series": ["Metals through monolayer 1H-WSe₂ with two neighbouring empty Se columns (the metal changes)", "Fe through openings in monolayer 1H-WSe₂ (the opening changes)"], "method": "Plane-wave PAW DFT in our DFT code, with a smooth cutoff about 510 eV, Gaussian smearing of 0.01 eV, a dipole correction and a search for lower electronic states at each minimum and top. Structures, and every value that names no other method, are from r²SCAN+rVV10 on Γ alone, at its own lattice constant. The values of HSE06+rVV10, rev-vdW-DF2, RPBE are single points at those structures, and not their own minima or saddles. HSE06's rVV10 has our DFT code's own fitted damping. RPBE has no dispersion. Each value under energies includes the change that r²SCAN+rVV10 gave on a Γ-centred 3×3 k-mesh. The periodic cell is neutral, with one guest, and the sheet free-standing, with no substrate, metal film or field. Energies are static, with no zero-point or thermal terms, and with collinear spin and no spin–orbit coupling.", "search": "The learned potential PET-MAD-S 1.6 proposed the structures: it dropped the atom on up to ten spots of each face (or of one, where they're alike) and put it at 16 random places in the sheet, all within 3.1 Å of the defect's middle, and relaxed 14 ways through, of which 3 had their minima relaxed in DFT. The minima and tops given here were then relaxed in r²SCAN+rVV10, with every atom free and the cell fixed, the tops by a climbing elastic band. The atom was also dropped into the widest channel, and straight over the potential's best landing, in r²SCAN+rVV10 itself. The path is the lowest over all those hops, which may be joined through copies by symmetry. Hops that looked far lower than the highest weren't climbed. No path was tried on which the atom stays behind in place of one of the sheet's, so a lower route may exist.", "lab_check": "The barriers are unchecked, as we found no measured one for a metal's passage through a known opening. Against related measurements, mostly on supported sheets or bulk crystals, r²SCAN+rVV10 missed two of our marks. Taking a top under the free atom's energy plus 0.3 eV as passable, it gave 4 of 5 reported outcomes (3 of them inferred with DFT's help), but not the only one that was blocked, Au at bilayer silica. For K on graphene it gave a binding 46% (0.46 eV) stronger, and a height just over 7% lower, than those on graphite, against marks of 25% and 7%. It met our marks on 6 bond lengths in graphene's holes (1.2% off on average; 4 are EXAFS fits of N-doped carbon powders) and on adatoms' sites and magnetism (5 of 6 right, but not Co's site).", "known_errors": "The search can miss a lower path or minimum. A second one, with other random starts and twice the effort, moved 5 of 58 random cases' barriers by over 0.1 eV: one down by 0.4 eV (53%), and four up by 8 to 14%. Another learned potential led DFT to a barrier over 0.1 eV lower in 2 of 27 (by 4 to 5%), and to such a deeper minimum in 1 of 28 (by 7% of its binding). Cells about twice as large moved 10 barriers by 0.05 eV on average (1.5% of their mean, but 45% of the smallest), and their binding energies by up to 7%, though the cases that depend most on the k-mesh weren't among them. In 4 cases VASP, on the same structures, differed by up to 0.02 eV in the barrier (at most 8%) and up to 0.13 eV in the binding energy (29% of that one).", "definitions": "A minimum counts if the guest has pulled none of the sheet's atoms from its place and lies within 3.9 Å of the defect's axis, or else only where no other was found. A landing is the lowest such one that an atom dropped from that side relaxed into, which can lie within the sheet, or at which the proposed paths stopped at over 2.2 Å from the middle on that side, if the way from there has the same top. A barrier is the path's top over that landing, so it leaves out the energy to get away again afterwards. The binding energy is the free atom's and the empty sheet's, less that of the deepest minimum that counts, which needn't lie on the path. A height is over the sheet's middle plane, as that lies about the atom. The solid metal is bcc Fe.", "empty_sheet": {"cell": "W27Se50", "unstrained_lattice_constant_A": 3.299, "faces_are_alike": true, "widest_straight_channel_radius_to_the_nuclei_A": 1.65, "cell_moment_muB": {"r²SCAN+rVV10": 0.0, "HSE06+rVV10": 0.0, "rev-vdW-DF2": 0.0, "RPBE": 0.0}, "highest_filled_and_lowest_empty_level_from_the_upper_vacuum_eV": {"r²SCAN+rVV10": [-5.37, -4.51], "HSE06+rVV10": [-5.61, -4.37]}, "about": "This is the lowest form that was found from starts near the plain cut. One whose atoms have hopped to other sites could be lower.", "largest_move_as_the_opening_relaxed_A": 0.38}, "free_atom_moment_muB": {"r²SCAN+rVV10": 4.0, "HSE06+rVV10": 4.0, "rev-vdW-DF2": 4.0, "RPBE": 4.0}, "outcome": "In r²SCAN+rVV10 the cell's moment is 4 μB at the upper landing and 2 at the top, so the barrier assumes that the spin changes freely on the way. In r²SCAN+rVV10 the opening holds the atom 2.9 eV more tightly than the perfect sheet does, so getting away costs more than passing.", "energies": {"barrier_from_above_eV": {"r²SCAN+rVV10": 1.15, "HSE06+rVV10": 1.62, "rev-vdW-DF2": 0.66, "RPBE": 0.99}, "binding_energy_eV": {"r²SCAN+rVV10": 4.22, "HSE06+rVV10": 3.71, "rev-vdW-DF2": 4.09, "RPBE": 3.34}, "top_over_the_free_atom_eV": {"r²SCAN+rVV10": -3.07, "HSE06+rVV10": -2.09, "rev-vdW-DF2": -3.43, "RPBE": -2.36}, "deepest_minimum_over_the_solid_metal_eV": {"r²SCAN+rVV10": 0.66}, "top_over_the_solid_metal_eV": {"r²SCAN+rVV10": 1.82}, "deepest_minimum_over_an_adatom_on_the_perfect_sheet_eV": {"r²SCAN+rVV10": -2.93, "HSE06+rVV10": -3.36, "rev-vdW-DF2": -2.55, "RPBE": -2.51}, "top_over_an_adatom_on_the_perfect_sheet_eV": {"r²SCAN+rVV10": -1.78, "HSE06+rVV10": -1.74, "rev-vdW-DF2": -1.9, "RPBE": -1.53}}, "agreement": {"barrier_from_above": "The 4 functionals span 0.96 eV (83% of r²SCAN+rVV10's value), and agree on the sign.", "binding_energy": "The 4 functionals span 0.88 eV (21% of r²SCAN+rVV10's value), and agree on the sign.", "top_over_the_free_atom": "The 4 functionals span 1.34 eV (44% of r²SCAN+rVV10's value), and agree on the sign."}, "rates": {"about": "log₁₀ of the passages a second of an atom at the upper landing, by Arrhenius's law with an assumed, and not calculated, attempt frequency of 10¹³ per second. It leaves out getting away on the far side, and the atom's leaving by easier ways.", "at_100_C": {"r²SCAN+rVV10": -2.5, "HSE06+rVV10": -8.9, "rev-vdW-DF2": 4.1, "RPBE": -0.4, "spread_in_decades": 13.0}, "at_400_C": {"r²SCAN+rVV10": 4.4, "HSE06+rVV10": 0.9, "rev-vdW-DF2": 8.1, "RPBE": 5.6, "spread_in_decades": 7.2}}, "landing_from_above": {"height_A": 1.64, "nearest_neighbours_A": {"W": [2.5, 2.5, 2.56], "Se": [2.6]}, "guest_hirshfeld_moment_muB": 3.11, "guest_bader_charge_e": 0.31, "largest_move_of_a_sheet_atom_A": 0.41, "cell_moment_muB": {"r²SCAN+rVV10": 4.0, "HSE06+rVV10": 4.0, "rev-vdW-DF2": 4.0, "RPBE": 4.0}, "highest_filled_and_lowest_empty_level_from_the_upper_vacuum_eV": {"r²SCAN+rVV10": [-4.96, -4.49], "HSE06+rVV10": [-5.25, -4.35]}}, "top_of_the_path": {"height_A": -0.0, "nearest_neighbours_A": {"W": [2.22, 2.23, 2.54, 2.68], "Se": [2.7, 2.71]}, "guest_hirshfeld_moment_muB": 2.13, "guest_bader_charge_e": -0.13, "sheet_bonds_opened": ["W–W from 2.80 to 3.32 Å"], "largest_move_of_a_sheet_atom_A": 0.79, "cell_moment_muB": {"r²SCAN+rVV10": 2.0, "HSE06+rVV10": 2.0, "rev-vdW-DF2": 2.0, "RPBE": 2.0}, "highest_filled_and_lowest_empty_level_from_the_upper_vacuum_eV": {"r²SCAN+rVV10": [-5.22, -4.81], "HSE06+rVV10": [-5.48, -4.8]}, "energy_of_bending_the_sheet_alone_eV": 2.11}, "path": {"about": "From above to below, in r²SCAN+rVV10, without the finer mesh. Energies count from the landing from above, and the images' include the smearing's entropy.", "steps": [{"minimum_eV": 0.0, "height_A": 1.64, "nearest_neighbours_A": {"W": [2.5, 2.5, 2.56], "Se": [2.6]}}, {"hop": "climbed", "top_eV": 1.16, "images_height_A": [1.64, 1.43, 1.04, 0.58, -0.0, -0.65, -1.3, -1.64], "images_eV": [0.0, 0.15, 0.55, 0.97, 1.16, 0.93, 0.28, 0.0], "images_cell_moment_muB": [4.0, 4.0, 2.0, 2.0, 2.0, 2.0, 4.0, 4.0]}, {"minimum_eV": 0.0, "height_A": -1.64, "nearest_neighbours_A": {"W": [2.5, 2.5, 2.56], "Se": [2.6]}}], "crosses_this_far_from_the_axis_A": 1.7, "higher_paths_tops_eV": [1.52]}, "structures": {"about": "Cartesian positions in Å, from r²SCAN+rVV10, of the guest and of 24 of the sheet's atoms about its way.", "cell": [[14.846, 8.572, 0.0], [-14.846, 8.572, 0.0], [0.0, 0.0, 17.0]], "empty": ["W 4.07 -3.30 0.00", "W 2.13 -0.62 0.00", "Se 3.93 -1.40 1.64", "Se 3.93 -1.40 -1.64", "Se -3.95 1.44 1.66", "Se -3.95 1.44 -1.66", "W -0.66 -0.38 0.00", "W -2.23 2.23 0.00", "W 0.53 2.15 0.00", "Se 2.18 1.26 1.67", "Se 2.18 1.26 -1.67", "Se 0.76 4.10 1.64", "Se 0.76 4.10 -1.64", "W 3.99 2.30 0.00", "W -2.34 -3.18 0.00", "Se -0.73 -4.14 1.66", "Se -0.73 -4.14 -1.66", "W 0.82 -3.04 0.00", "Se 2.39 -4.18 1.64", "Se 2.39 -4.18 -1.64", "Se -4.03 -4.21 1.64", "W -3.93 -0.43 0.00", "Se -2.17 -1.25 1.72", "Se -2.17 -1.25 -1.72"], "landing_from_above": ["Fe 0.35 -1.38 1.64", "W 4.11 -3.33 0.01", "W 2.24 -0.68 0.05", "Se 4.01 -1.43 1.68", "Se 3.98 -1.43 -1.65", "Se -4.01 1.45 1.64", "Se -4.01 1.46 -1.68", "W -0.87 -0.04 -0.10", "W -2.30 2.26 -0.02", "W 0.55 2.21 0.03", "Se 2.22 1.28 1.69", "Se 2.19 1.24 -1.62", "Se 0.76 4.15 1.67", "Se 0.77 4.12 -1.63", "W 3.99 2.30 0.02", "W -2.35 -3.18 0.00", "Se -0.73 -4.14 1.67", "Se -0.72 -4.15 -1.65", "W 0.93 -3.18 0.00", "Se 2.47 -4.26 1.66", "Se 2.48 -4.24 -1.69", "Se -4.04 -4.20 1.64", "W -4.01 -0.44 -0.03", "Se -2.24 -1.20 1.69", "Se -2.27 -1.26 -1.73"], "top_of_the_path": ["Fe -0.12 -1.72 0.00", "W 4.07 -3.37 0.00", "W 2.18 -0.64 0.00", "Se 3.91 -1.44 1.65", "Se 3.91 -1.44 -1.65", "Se -4.04 1.49 1.66", "Se -4.04 1.49 -1.66", "W -0.98 0.33 0.00", "W -2.39 2.45 0.00", "W 0.55 2.40 0.00", "Se 2.20 1.31 1.62", "Se 2.20 1.31 -1.62", "Se 0.75 4.22 1.69", "Se 0.75 4.22 -1.69", "W 3.99 2.32 0.00", "W -2.35 -3.22 0.00", "Se -0.74 -4.27 1.68", "Se -0.74 -4.27 -1.68", "W 1.04 -3.61 0.00", "Se 2.57 -4.40 1.76", "Se 2.57 -4.40 -1.76", "Se -4.02 -4.21 1.65", "W -4.00 -0.41 0.00", "Se -2.16 -1.16 1.68", "Se -2.16 -1.16 -1.68"]}, "run_times": ["relaxation with r²SCAN+rVV10 in our DFT code (3 atoms): 8 s on 8 vCPUs (AMD EPYC).", "starting structures, relaxed by the learned potential PET-MAD-S 1.6 (77 atoms): 65 s on 4 vCPUs (AMD EPYC).", "r²SCAN+rVV10 relaxations in our DFT code, with searches for lower electronic states, 25 runs (77 to 78 atoms): 145 to 1,478 s each on 16 vCPUs (AMD EPYC, AMD EPYC 9755, Intel Xeon).", "a search for resting places and paths, by the learned potential PET-MAD-S 1.6 (78 atoms): 1,038 s on 8 vCPUs (AMD EPYC).", "r²SCAN+rVV10 climbing elastic band in our DFT code, with a search for lower electronic states at its top, 2 runs (78 atoms): 2,086 to 2,747 s each on 16 vCPUs (AMD EPYC, Intel Xeon).", "single points in our DFT code, with searches for lower electronic states, by r²SCAN+rVV10, rev-vdW-DF2, RPBE, 4 runs (1 to 78 atoms): 396 to 1,311 s each on 16 vCPUs (AMD EPYC).", "HSE06+rVV10 single point in our DFT code, started from r²SCAN+rVV10's, with searches for lower electronic states, 2 runs (78 atoms): 83 to 87 s each on one H100.", "single points in our DFT code, with searches for lower electronic states, by r²SCAN+rVV10 (77 atoms): 1,088 s on 16 vCPUs (Intel Xeon).", "HSE06+rVV10 single point in our DFT code, started from r²SCAN+rVV10's, with searches for lower electronic states, 2 runs (1 to 77 atoms): 28 to 46 s each on one H200.", "r²SCAN+rVV10 relaxation of the solid metal in our DFT code (1 atoms): 9 s on 8 vCPUs (AMD EPYC)."]}